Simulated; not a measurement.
{"formula": "CuInSe2", "space_group": "I-42d", "property": "sound speeds, the Debye temperature, and rough estimates of the thermal conductivity", "method": {"name": "Christoffel's equation for sound, starting from the crystal as relaxed in revPBE+D3", "program": "dft", "run_in": "revPBE+D3", "by_quantity": ["Debye temperature, longitudinal speed of sound, transverse speed of sound: revPBE+D3, from the elastic constants"], "in_general": "The elastic constants, from strained cells in the ground state's own method, give the speeds and the Debye temperature. Cahill's model gives the conductivity of a glass, and Slack's formula a rough one for the crystal, with no scattering calculated and the anharmonicity guessed from Poisson's ratio. In our test on 51 measured crystals, with r²SCAN's elastic constants, Slack's was typically off by a factor of 2.6, either way. The ground state's own program gives the stresses. Our own scripts fit the elastic constants to them, and apply the published formulas."}, "structure": {"cell": {"a": 5.764, "c": 11.597}, "sites": [["Cu", "4a", 0, 0, 0], ["In", "4b", 0, 0, 0.5], ["Se", "8d", 0.2173, 0.25, 0.125]], "relaxed_in": "revPBE+D3", "starting_structure": "a measured one from the Crystallography Open Database"}, "values": {"longitudinal_sound_speed_of_a_polycrystal_in_km/s": 3.92, "shear_sound_speed_of_a_polycrystal_in_km/s": 1.87, "Debye_mean_of_the_sound_speeds_in_km/s": 2.07, "highest_sound_speed_in_any_direction_in_km/s": 4.18, "lowest_sound_speed_in_any_direction_in_km/s": 1.4, "acoustic_impedance_of_a_polycrystal_in_MRayl": 22.7, "Debye_temperature_from_the_elastic_constants_in_K": 214, "least_lattice_thermal_conductivity_at_300_K_by_Cahill's_model_in_W/(m_K)": 0.49, "lattice_thermal_conductivity_at_300_K_by_Slack's_formula_in_W/(m_K)": null}, "notes_on_the_results": {"notes": ["Sound, from the elastic constants by the DFT code's revPBE+D3: in a polycrystal 3.92 km/s lengthwise and 1.87 in shear, from a bulk modulus of 62.2 GPa, a shear modulus of 20.2 GPa and a density of 5.80 g/cm³. Its acoustic impedance is 22.7 MRayl.", "The three waves' speeds in km/s are 3.65, 2.26 and 2.25 along a; 3.66, 2.26 and 2.26 along c. Over all directions they range from 1.40 to 4.18.", "Debye temperature: 214 K, from a mean speed of 2.07 km/s, which is over the single crystal's directions and weights the slowest waves most.", "Cahill's model gives 0.49 W/(m K) at 300 K for the conductivity that its lattice would have as a glass, which is roughly the least that it could have.", "In revPBE+D3 it is a metal, whose electrons carry and scatter heat, so Slack's estimate is left out."]}, "run_times": {"this_calculation": ["revPBE+D3 relaxation in a fixed cell for the elastic constants, 4 runs (8 atoms, 12×12×12 k-mesh, 6 steps): 1.9 to 4.0 min each on 16 vCPUs, summing to 11 min."]}}